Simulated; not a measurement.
{"formula": "BaSrAg2Bi2", "space_group": "P-3m1", "property": "electric field gradients and quadrupole couplings", "method": {"name": "r²SCAN+rVV10", "program": "dft", "known_error": "In our tests on 74 crystals, 83 quadrupole couplings of various elements lay typically 10% from the measured ones, and within 25% four times in five, though small ones can be far off."}, "notes": ["The gradients are for atoms at rest. Vzz is the tensor's principal value of largest size. A coupling is the size of eQVzz/h, for the isotope's tabulated quadrupole moment Q (Stone, IAEA, INDC(NDS)-0833, 2021, and for Bi arXiv:2503.19488). The gradients are calculated with harder PAW data than usual, which can change the gradients at elements other than Bi by about a tenth.", "Spin–orbit coupling is left out, which can move the gradients at and beside Bi. In our tests it moved some heavy elements' by next to nothing, and Bi's in Bi₂Se₃ by over half."], "caution": "Some of these results are doubtful; see the notes after them.", "values": {"sites": {"Ba": {"Vzz_1e21_V_per_m2": 0.29, "asymmetry": 0.0, "isotope": "137Ba", "quadrupole_coupling_size_MHz": 1.68, "highest_NQR_line_MHz": 0.838}, "Sr": {"Vzz_1e21_V_per_m2": 0.43, "asymmetry": 0.0, "isotope": "87Sr", "quadrupole_coupling_size_MHz": 3.18, "highest_NQR_line_MHz": 0.53}, "Ag": {"Vzz_1e21_V_per_m2": 14.1, "asymmetry": 0.0}, "Bi": {"Vzz_1e21_V_per_m2": -32.6, "asymmetry": 0.0, "Vzz_axis": "along c", "isotope": "209Bi", "quadrupole_coupling_size_MHz": 332, "highest_NQR_line_MHz": 55.4}}}, "structure": {"cell": {"a": 4.919, "c": 8.874}, "sites": [["Ba", "1a", 0, 0, 0], ["Sr", "1b", 0, 0, 0.5], ["Ag", "2d", "1/3", "2/3", 0.2754], ["Bi", "2d", "1/3", "2/3", 0.7428]], "relaxed_in": "r²SCAN+rVV10", "starting_structure": "a calculated one from the Alexandria database"}, "ground_state": {"method": "r²SCAN+rVV10", "program": "dft", "energy_above_hull_meV_per_atom": 0, "magnetic_order": "none"}, "notes_on_the_results": {"notes": ["By Löwdin's projections, Bi's p orbital along the axis of Vzz holds 1.43 electrons, and the two across it 1.29 each on average. These counts move charge from anions to cations, so they compare only between sites with like neighbours, and to about 0.03 electron. In our tests an imbalance of under 0.2 electron followed the gradient poorly.", "At Ba, Sr and Ag, a coarser mesh of k-points may change the gradient by up to a quarter, or by 0.04 × 10²¹ V/m² where it is small.", "The remaining notes are on the crystal's structure and ground state.", "The ground state's bands, in r²SCAN+rVV10, touch or overlap only slightly, and that functional can close a real gap."]}, "run_times": {"this_property": ["r²SCAN+rVV10 single point with electric field gradients, 2 runs (6 atoms, 800 eV cutoff): 30 s (1,183 k-points) and 35 s (2,890 k-points) on 16 vCPUs (AMD EPYC).", "r²SCAN+rVV10 single point (6 atoms, 576 k-points): 27 s on 4 vCPUs (AMD EPYC).", "Together these used 19 vCPU-minutes."]}}